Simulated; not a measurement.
{"formula": "Nb4RuIr3", "space_group": "Pmmm", "property": "optical response and colour of a metal", "method": {"name": "r²SCAN", "program": "dft", "known_error": "In our tests on 21 metals, its reflectance near 633 nm missed the measured one by 4 percentage points in the median, but by 19 to 28 in copper, TiN and AuAl₂, and in an earlier test by 38 in VN."}, "notes": ["The spectrum is that of independent particles, without local fields or spin–orbit coupling. The free electrons' damping isn't calculated, but taken as 0.1 eV. The transitions between bands are smeared by 0.1 eV, and their lifetimes, which would smooth peaks and dips, are left out.", "A reflectance is a flat surface's at normal incidence, and the colour is that of its mirror reflection in daylight. They and ε are means over polarisations. The film is free-standing and has that mean ε, and the sunlight is AM1.5G. The sphere is far smaller than the wavelength, and a value for a range is a mean over photon energy.", "The lowest plasmon is taken as the first energy at which ε₁ rises through zero with an ε₂ under 2, or under 5 if that zero is sharp. The strongest peak of energy loss can lie far higher. Over 8 eV ε₁ often grazes zero, so the plasmon can be many eV wide, and another zero could have counted. Its energy hasn't been tested against measurement."], "values": {"unscreened_plasma_energy_of_free_electrons_eV": 7.18, "least_unscreened_plasma_energy_over_polarisations_eV": 6.96, "polarisation_of_plasmon_and_onset": "none, as they are those of the mean ε", "lowest_plasmon_eV": 12.99, "interband_onset_eV": null, "reflectance_percent": {"450 nm": 62, "550 nm": 60, "633 nm": 54, "650 nm": 53}, "permittivity_at_633_nm": {"ε1": 16, "ε2": 28}, "interband_ε2": {"0.5 eV": 58, "0.75 eV": 28, "1 eV": 16, "1.25 eV": 8.5, "1.5 eV": 8.1, "2 eV": 29, "3 eV": 26, "5 eV": 14}, "colour_CIELAB": {"L*": 81, "a*": -2, "b*": -3, "C*": 4}, "sunlight_absorbed_by_an_opaque_piece_percent": 35, "daylight_through_a_10_nm_film_percent": 12, "width_of_hyperbolic_range_eV": 0.0, "absorption_of_a_small_sphere_in_water_um2_per_um3": {"400 to 700 nm": 7.8, "700 to 1350 nm": 6.3}, "mean_interband_ε2_from_800_to_2500_nm": 20}, "structure": {"cell": {"a": 3.801, "b": 4.082, "c": 8.165}, "sites": [["Nb", "1a", 0, 0, 0], ["Nb", "1c", 0, 0, 0.5], ["Nb", "2r", 0, 0.5, 0.2493], ["Ru", "1f", 0.5, 0.5, 0], ["Ir", "1h", 0.5, 0.5, 0.5], ["Ir", "2s", 0.5, 0, 0.2524]], "relaxed_in": "r²SCAN", "starting_structure": "a calculated one from the Alexandria database"}, "ground_state": {"method": "r²SCAN", "program": "dft", "energy_above_hull_meV_per_atom": 60, "magnetic_order": "none"}, "notes_on_the_results": {"notes": ["The free electrons' plasma energy is 7.18 eV (7.2 along a, 7.4 along b and 7.0 along c). The mean ε₁ first rises through zero at 1.51 eV, but with an ε₂ of 9.7 that is too damped to count as a plasmon. The lowest zero that is sharp, or has little loss, is the plasmon at 12.99 eV.", "Up to 8 eV, the mean ε₂ of the transitions between bands has a local peak of 36 at 2.3 eV. It is already over 1 at 0.3 eV, the lowest energy that is looked at, so no onset is given. A clear window, in which it stays under 1 just above the plasmon, is looked for only where the plasmon lies under 5 eV.", "At 633 nm, depending on the polarisation, it reflects 52% along a, 56% along b and 55% along c, a contrast of 4 points.", "Between 0.5 and 5 eV, a small sphere of it in water absorbs with its most prominent peak at 1.49 eV, where its cross-section for each volume is 17 μm² per μm³ and ε is −3.4 + 7.9i for the polarisation that absorbs most. By 5 eV that cross-section has risen further, to 38. The sphere's plasmon needs ε₁ near −3.5 and a small ε₂.", "From 2.40 eV to 2.91 eV, ε₁ is negative for one polarisation and positive for another, and that is the widest of several such stretches. But to count as hyperbolic it has to be larger in size than ε₂ in both, and no such range is 0.05 eV wide. Within that stretch it comes nearest at 2.69 eV, where ε is 3.4 + 28i along a, −2.9 + 32i along b and −4.2 + 34i along c."]}, "run_times": {"this_property": ["r²SCAN single point with independent-particle optics (8 atoms, 448 k-points, 224-point k-mesh for the optics, 141 bands, k·p interpolation between the k-points): 1.9 min on 4 vCPUs (AMD EPYC)."]}}